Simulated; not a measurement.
{"formula": "Ce(SO4)2·4H2O", "space_group": "Fddd", "property": "orbital make-up of the electronic states", "method": {"name": "r²SCAN+rVV10, with Löwdin's projections of the states", "program": "our DFT code", "known_error": "In our tests on 61 crystals, our DFT code and VASP agreed within 0.05 eV on a centre and 1 point on a share nine times in ten, but another choice of orbitals often changes a share by 10 to 60% of itself, and typically moves a centre by 0.1 eV, or by 0.3 for an early metal's d and 0.7 for a metal's p."}, "notes": ["Our DFT code projects the states on free atoms' orbitals, made orthogonal by Löwdin's method, and our own script averages over energy, so counts and shares are approximate.", "A shell's centre is the mean energy of the middle 80% of its filled states, over all its element's atoms, and its marks are the means around their 10% and 90% points. Its count includes its share of the bonds, so a formally empty shell has one too.", "What a shell has below the lowest energy that is counted, as in the 2s bands of N, O and F, is left out, so its count can be short.", "Energies are from the valence-band top, and states are counted down to −12 eV. A shell may have gaps between its marks, so its centre is a mean and needn't be a level. Weight in a distant band can pull a mark far out, and the centre too.", "The shares of the highest filled and the lowest empty state are means over any states that are degenerate with them. Those within 0.3 eV can differ, since a flatter band nearby can outweigh that state.", "The rest of the states lies in shells that aren't named, such as most elements' outer s, or in no orbital, as between the atoms. Most metals' empty p shells aren't projected on, so their neighbours' counts and shares take in part of that weight.", "The d shell of Ce is wide enough to take in part of the neighbours' states, so its weight in the filled states can be too high.", "These states are calculated without spin–orbit coupling, which would split Ce 4f.", "The remaining notes are on the crystal's structure and ground state.", "The gap in r²SCAN+rVV10 is typically 20 to 30% too narrow, by our tests."], "caution": "The crystal's structure or ground state is in some doubt; see the notes after the results.", "structure": {"origin_choice": 2, "cell": {"a": 5.504, "b": 12.199, "c": 26.688}, "sites": [["Ce", "8a", 0.125, 0.125, 0.125], ["H", "32h", 0.0535, 0.0042, 0.3045], ["H", "32h", 0.1228, 0.3485, 0.9781], ["S", "16g", 0.125, 0.125, 0.4319], ["O", "32h", 0.0931, 0.3589, 0.7128], ["O", "32h", 0.0999, 0.0274, 0.8511], ["O", "32h", 0.1064, 0.3151, 0.3053]], "relaxed_in": "r²SCAN+rVV10", "starting_structure": "a calculated one from the Materials Project"}, "values": {"filled_shells": {"Ce 5d": {"electrons_per_atom": 1.4, "centre_eV": -4.27, "lower_mark_eV": -7.9, "upper_mark_eV": -1.3}, "Ce 4f": {"electrons_per_atom": 0.8, "centre_eV": -1.7, "lower_mark_eV": -5.1, "upper_mark_eV": -0.2}, "H 1s": {"electrons_per_atom": 0.4, "centre_eV": -6.7, "lower_mark_eV": -8.0, "upper_mark_eV": -4.2}, "S 3p": {"electrons_per_atom": 1.2, "centre_eV": -5.85, "lower_mark_eV": -7.0, "upper_mark_eV": -3.5}, "O 2p": {"electrons_per_atom": 4.9, "centre_eV": -2.93, "lower_mark_eV": -6.9, "upper_mark_eV": -0.3}}, "shares_within_0.3_eV_of_the_valence_band_top_percent": {"O 2p": 96, "Ce 4f": 2, "the rest": 1}, "shares_within_0.3_eV_of_the_conduction_band_bottom_percent": {"Ce 4f": 94, "O 2p": 5, "the rest": 1}, "shares_of_the_highest_filled_state_percent": {"O 2p": 97, "Ce 4f": 2, "the rest": 1}, "shares_of_the_lowest_empty_state_percent": {"Ce 4f": 97, "O 2p": 2, "the rest": 1}}, "ground_state": {"method": "r²SCAN+rVV10", "program": "our DFT code", "energy_above_hull_meV_per_atom": 0, "magnetic_order": "none"}, "notes_on_the_results": {"notes": ["The remaining notes are on the crystal's structure and ground state.", "One compound that might be among its lowest competing phases, Ce₂(SO₄)₃·4H₂O (space group P2_1/c, with 116 atoms in its primitive cell), went uncalculated, so the energy above the hull may be too low."]}, "run_times": {"this_property": ["Our DFT code, r²SCAN+rVV10 single point with density of states (46 atoms, 5×5×5 k-mesh, 11×11×11 k-mesh for the density of states): 2.1 min on 16 vCPUs (AMD EPYC)."]}}